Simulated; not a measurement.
{"material": "amorphous Y₀.₉Hf₀.₁O₁.₅₅ on SiGe₃", "family": "amorphous insulators on silicon, germanium and other cubic channels", "design": {"channel": "SiGe3", "host": "Y", "guest": "Hf", "share": 0.1, "nitrogen": 0}, "what": "one periodic stack of amorphous Y₀.₉Hf₀.₁O₁.₅₅ and SiGe₃(001), with two interfaces", "formula": "Hf5Y42Ge64O89Si24", "method": "A stack is periodic, with two abrupt interfaces on SiGe₃(001), and has no native oxide, interlayer, hydrogen or fixed charge. The insulator has just enough extra anions to take the electrons of the faces' cut bonds. The channel is an unstrained, ordered cell of eight atoms, and not a random alloy. The insulator was melted and quenched between the faces by the learned potential PET-MAD, with every mass set to 25 u, under restraints that keep the channel whole, its back bonds free of anions, the anions apart and the film unpolarised. Then r²SCAN relaxed it for up to about eight steps at one k-point, with the channel's inner planes held, and lined up the two sides by the potentials at their atoms. The insulator's edges are medians over 6 cells of the glass alone, which PET-MAD quenched and r²SCAN relaxed. They are from PBE0 with 1/ε∞ of exact exchange, in one snapshot of PET-MAD's zero-point and 300 K vibrations. The channel's edges are HSE06's at r²SCAN's lattice, with the valence edge raised as spin–orbit coupling raises r²SCAN's. The code is our DFT code, but for the channel's lattice and spin–orbit shift and the glass's ε∞, which are VASP's.", "check_against_measurements": {"summary": "This method failed its check, against internal photoemission from one group on 12 channels and photoemission from seven groups on silicon. Between channels, a change in the insulator's conduction edge over the channel's valence edge was 0.68 eV off (root mean square), where 0.5 was allowed and predicting no change gives 0.70. A change of insulator was 0.69 eV off for electrons, against 0.64, and 0.87 for holes, against 0.92. Without silica, both were about twice as far off as predicting no change. Against internal photoemission, the conduction edges of insulators other than silica lay 0.5 eV too low on silicon, on average, and 0.5 eV too high on germanium. Barriers for holes were 0.7 eV too high on average, and Al₂O₃'s and HfO₂'s on silicon 0.9 to 2.3 eV too high. Nine of the alloy channels weren't compared, SiGe among them. The channel's gap, which the barrier for electrons subtracts, is unchecked, as are the density, the permittivity and the bonds.", "properties": {}}, "caveats": ["The potential feels no long-range field, and it sets where the ions near the interface end up, and so the interface's dipole. Melting eight pairs again in r²SCAN moved their mean barriers by up to 0.7 eV, and the standard errors leave that out.", "A stack has a gap if r²SCAN gives it over 0.3 eV at its one k-point. The others are averaged in, and the mean is unsound if they are the majority.", "By our own rule, a cell is partly crystallised if its cations' strongest Bragg peak is over half a perfect crystal's. Glassy ones have 0.15 to 0.4 of it, and some lie between.", "The hybrid's gaps of these glasses can miss those of real films by about 2 eV either way. Silica's is 9.9 eV against a measured 8.9 (Afanas'ev and Stesmans, 2000)."], "this_stack": {"electron_barrier_ev": 2.165, "hole_barrier_ev": 2.764, "r2scan_gap_at_one_k_point_ev": 1.075}, "mean_of_all_stacks": {"electron_barrier_ev": 2.135, "hole_barrier_ev": 2.794, "percent_with_a_gap": 80.0}, "partly_crystallised": false, "strongest_bragg_peak_of_the_cations": 0.275, "mean_atom_of_the_channel_faces": {"bonds_to_insulator_anions": 2.062, "bonds_to_insulator_cations": 0.0, "bonds_along_the_face": 0.0, "share_with_under_four_bonds": 0.0}, "largest_force_left_ev_angstrom": 0.072, "quench_ps": 13.8, "structure_from_learned_potential": {"lattice_angstrom": [[11.229, 0.0, 0.0], [0.0, 11.229, 0.0], [0.0, 0.0, 32.415]], "sites_fractional": [["Ge", 0.9839, 0.9807, 0.4325], ["Ge", 0.2585, 0.2732, 0.4252], ["Ge", 0.9917, 0.4716, 0.4252], ["Ge", 0.2758, 0.7689, 0.4361], ["Ge", 0.5016, 0.9736, 0.435], ["Ge", 0.7701, 0.2701, 0.4344], ["Ge", 0.491, 0.4942, 0.4315], ["Ge", 0.7801, 0.7622, 0.4281], ["Ge", 0.3806, 0.1168, 0.3932], ["Ge", 0.376, 0.6308, 0.3879], ["Ge", 0.8705, 0.1219, 0.3901], ["Ge", 0.881, 0.6188, 0.3857], ["Si", 0.1263, 0.3729, 0.3796], ["Si", 0.1338, 0.8775, 0.3922], ["Si", 0.6345, 0.3812, 0.391], ["Si", 0.6357, 0.8753, 0.3876], ["Si", 0.251, 0.0001, 0.3483], ["Si", 0.2524, 0.5053, 0.3448], ["Si", 0.7498, 0.0019, 0.346], ["Si", 0.7485, 0.5007, 0.3459], ["Ge", 0.9951, 0.2439, 0.3449], ["Ge", 0.0093, 0.7534, 0.3473], ["Ge", 0.5046, 0.2517, 0.3495], ["Ge", 0.5051, 0.754, 0.3462], ["Ge", 0.1264, 0.1236, 0.3031], ["Ge", 0.3736, 0.3764, 0.3031], ["Ge", 0.1264, 0.6236, 0.3031], ["Ge", 0.3736, 0.8764, 0.3031], ["Ge", 0.6264, 0.1236, 0.3031], ["Ge", 0.8736, 0.3764, 0.3031], ["Ge", 0.6264, 0.6236, 0.3031], ["Ge", 0.8736, 0.8764, 0.3031], ["Ge", 0.0014, 0.9986, 0.2588], ["Ge", 0.2486, 0.2514, 0.2588], ["Ge", 0.0014, 0.4986, 0.2588], ["Ge", 0.2486, 0.7514, 0.2588], ["Ge", 0.5014, 0.9986, 0.2588], ["Ge", 0.7486, 0.2514, 0.2588], ["Ge", 0.5014, 0.4986, 0.2588], ["Ge", 0.7486, 0.7514, 0.2588], ["Ge", 0.3736, 0.1236, 0.2155], ["Ge", 0.3736, 0.6236, 0.2155], ["Ge", 0.8736, 0.1236, 0.2155], ["Ge", 0.8736, 0.6236, 0.2155], ["Si", 0.1264, 0.3764, 0.2155], ["Si", 0.1264, 0.8764, 0.2155], ["Si", 0.6264, 0.3764, 0.2155], ["Si", 0.6264, 0.8764, 0.2155], ["Si", 0.2486, 0.9986, 0.1732], ["Si", 0.2486, 0.4986, 0.1732], ["Si", 0.7486, 0.9986, 0.1732], ["Si", 0.7486, 0.4986, 0.1732], ["Ge", 0.0014, 0.2514, 0.1732], ["Ge", 0.0014, 0.7514, 0.1732], ["Ge", 0.5014, 0.2514, 0.1732], ["Ge", 0.5014, 0.7514, 0.1732], ["Ge", 0.1264, 0.1236, 0.1299], ["Ge", 0.3736, 0.3764, 0.1299], ["Ge", 0.1264, 0.6236, 0.1299], ["Ge", 0.3736, 0.8764, 0.1299], ["Ge", 0.6264, 0.1236, 0.1299], ["Ge", 0.8736, 0.3764, 0.1299], ["Ge", 0.6264, 0.6236, 0.1299], ["Ge", 0.8736, 0.8764, 0.1299], ["Ge", 0.9977, 0.0081, 0.0814], ["Ge", 0.247, 0.2549, 0.0823], ["Ge", 0.0009, 0.5052, 0.0848], ["Ge", 0.2443, 0.7552, 0.0843], ["Ge", 0.5051, 0.9977, 0.0828], ["Ge", 0.7559, 0.2463, 0.0857], ["Ge", 0.5004, 0.4997, 0.0834], ["Ge", 0.7464, 0.7576, 0.0814], ["Ge", 0.3695, 0.116, 0.04], ["Ge", 0.3688, 0.6281, 0.0405], ["Ge", 0.8601, 0.1225, 0.0344], ["Ge", 0.8726, 0.6277, 0.0391], ["Si", 0.1297, 0.3949, 0.0392], ["Si", 0.1274, 0.8834, 0.0379], ["Si", 0.6349, 0.3724, 0.0435], ["Si", 0.6342, 0.8878, 0.0329], ["Si", 0.2639, 0.9838, 0.992], ["Si", 0.2331, 0.532, 0.9929], ["Si", 0.7055, 0.9925, 0.9694], ["Si", 0.7629, 0.4843, 0.9996], ["Ge", 0.9787, 0.2945, 0.9989], ["Ge", 0.0125, 0.7449, 0.9932], ["Ge", 0.521, 0.2297, 0.0019], ["Ge", 0.4748, 0.7755, 0.9974], ["O", 0.5295, 0.3268, 0.5478], ["O", 0.8791, 0.121, 0.6505], ["O", 0.7932, 0.4066, 0.6371], ["Y", 0.2012, 0.0791, 0.7557], ["Y", 0.4298, 0.2604, 0.5993], ["O", 0.8381, 0.223, 0.8921], ["O", 0.0786, 0.7456, 0.8317], ["O", 0.8538, 0.1337, 0.7788], ["O", 0.4896, 0.7146, 0.9469], ["O", 0.7966, 0.6654, 0.7762], ["Y", 0.1574, 0.9247, 0.8489], ["Y", 0.5545, 0.5194, 0.5495], ["O", 0.0518, 0.5364, 0.4697], ["O", 0.3613, 0.3953, 0.4323], ["Y", 0.9948, 0.958, 0.674], ["Y", 0.8984, 0.5492, 0.5202], ["Y", 0.4527, 0.8762, 0.9028], ["O", 0.6573, 0.8121, 0.6397], ["Y", 0.1627, 0.7075, 0.5685], ["O", 0.4308, 0.0877, 0.5675], ["O", 0.4481, 0.0858, 0.8945], ["O", 0.4577, 0.3004, 0.7814], ["O", 0.1645, 0.4135, 0.7025], ["O", 0.6749, 0.0766, 0.6922], ["Y", 0.5301, 0.1739, 0.7188], ["Y", 0.8433, 0.8558, 0.8975], ["Y", 0.2524, 0.5048, 0.4844], ["O", 0.3476, 0.9605, 0.7211], ["O", 0.5769, 0.7974, 0.7522], ["O", 0.8922, 0.3673, 0.4522], ["Y", 0.5432, 0.4135, 0.8392], ["Y", 0.7317, 0.484, 0.7597], ["Y", 0.618, 0.808, 0.5127], ["O", 0.9725, 0.6933, 0.5548], ["Y", 0.7477, 0.7533, 0.7133], ["Y", 0.6564, 0.7099, 0.8275], ["O", 0.4494, 0.2992, 0.9589], ["Y", 0.3063, 0.2034, 0.9208], ["O", 0.71, 0.2215, 0.4799], ["O", 0.2364, 0.6995, 0.482], ["O", 0.2756, 0.3537, 0.6253], ["Hf", 0.2805, 0.8701, 0.6749], ["O", 0.9859, 0.3863, 0.8125], ["O", 0.3082, 0.0079, 0.8107], ["Y", 0.9418, 0.9354, 0.5458], ["O", 0.2924, 0.5154, 0.9469], ["O", 0.0861, 0.9359, 0.7813], ["Y", 0.1642, 0.2254, 0.669], ["O", 0.3134, 0.8332, 0.6101], ["O", 0.5747, 0.5793, 0.8779], ["O", 0.2334, 0.4786, 0.7851], ["O", 0.9823, 0.3866, 0.548], ["O", 0.8218, 0.6599, 0.8742], ["O", 0.753, 0.8692, 0.5507], ["O", 0.0531, 0.1222, 0.7103], ["Y", 0.1737, 0.3615, 0.8449], ["O", 0.913, 0.3869, 0.7229], ["O", 0.1879, 0.301, 0.4727], ["O", 0.738, 0.578, 0.5551], ["Y", 0.6169, 0.4265, 0.6658], ["Y", 0.4462, 0.1489, 0.8272], ["O", 0.0893, 0.5212, 0.8735], ["Y", 0.7678, 0.4907, 0.9019], ["O", 0.0317, 0.3286, 0.6304], ["Y", 0.5983, 0.1489, 0.5298], ["O", 0.5232, 0.2612, 0.6546], ["O", 0.5712, 0.9899, 0.4836], ["O", 0.0642, 0.2658, 0.9547], ["Y", 0.4678, 0.6355, 0.7399], ["O", 0.177, 0.2638, 0.7785], ["Y", 0.4893, 0.7314, 0.6201], ["O", 0.1503, 0.1866, 0.8773], ["O", 0.9061, 0.8984, 0.6153], ["O", 0.2252, 0.5193, 0.548], ["O", 0.1302, 0.6319, 0.9804], ["O", 0.0283, 0.5886, 0.7594], ["O", 0.8629, 0.4024, 0.9745], ["O", 0.1857, 0.2286, 0.5614], ["Y", 0.8253, 0.2602, 0.8279], ["O", 0.5223, 0.056, 0.774], ["O", 0.7002, 0.1428, 0.5848], ["O", 0.4026, 0.8567, 0.4507], ["Y", 0.0448, 0.2198, 0.5122], ["Y", 0.1557, 0.6652, 0.9096], ["Hf", 0.4465, 0.8966, 0.7801], ["Y", 0.2549, 0.0126, 0.5804], ["O", 0.84, 0.0084, 0.9494], ["O", 0.267, 0.8144, 0.8904], ["O", 0.6276, 0.2196, 0.84], ["O", 0.3165, 0.2097, 0.713], ["O", 0.2088, 0.0488, 0.9518], ["O", 0.6743, 0.3179, 0.7239], ["Y", 0.4986, 0.5143, 0.937], ["Y", 0.1411, 0.7469, 0.7649], ["O", 0.4876, 0.5302, 0.6176], ["O", 0.5076, 0.7135, 0.5542], ["O", 0.024, 0.047, 0.4788], ["O", 0.754, 0.4432, 0.8296], ["O", 0.8835, 0.8668, 0.4511], ["Y", 0.8881, 0.9493, 0.7908], ["Y", 0.8638, 0.2512, 0.6004], ["O", 0.6309, 0.124, 0.973], ["O", 0.6851, 0.5457, 0.9628], ["O", 0.1292, 0.8176, 0.6959], ["O", 0.6162, 0.3724, 0.9055], ["Y", 0.9556, 0.5957, 0.8274], ["Hf", 0.1394, 0.3945, 0.5849], ["Y", 0.6406, 0.1859, 0.906], ["O", 0.1277, 0.5612, 0.6214], ["O", 0.8692, 0.9058, 0.7226], ["Y", 0.9531, 0.4906, 0.6647], ["O", 0.6444, 0.5815, 0.7074], ["O", 0.1337, 0.8938, 0.5509], ["O", 0.5631, 0.5488, 0.7899], ["Hf", 0.3225, 0.3602, 0.7498], ["O", 0.1985, 0.0253, 0.6455], ["O", 0.9791, 0.9758, 0.8697], ["Y", 0.9943, 0.1246, 0.9165], ["Y", 0.2929, 0.5209, 0.6602], ["Y", 0.7224, 0.0088, 0.6326], ["O", 0.646, 0.9247, 0.9288], ["O", 0.4723, 0.5331, 0.4838], ["Y", 0.8318, 0.1889, 0.714], ["O", 0.9945, 0.768, 0.9384], ["O", 0.8653, 0.662, 0.6636], ["O", 0.371, 0.7067, 0.6769], ["O", 0.3729, 0.8949, 0.9759], ["O", 0.724, 0.6885, 0.4716], ["Hf", 0.0629, 0.4164, 0.7574], ["O", 0.3312, 0.7543, 0.7675], ["O", 0.4132, 0.4645, 0.7092], ["Y", 0.812, 0.7272, 0.603], ["O", 0.5033, 0.8441, 0.8372], ["O", 0.3654, 0.3221, 0.8644], ["O", 0.9439, 0.122, 0.5559], ["O", 0.7687, 0.8728, 0.8359]]}, "structure_after_r2scan": {"lattice_angstrom": [[11.229, 0.0, 0.0], [0.0, 11.229, 0.0], [0.0, 0.0, 32.415]], "sites_fractional": [["Ge", 0.9797, 0.9736, 0.435], ["Ge", 0.2571, 0.2733, 0.4299], ["Ge", 0.9801, 0.4631, 0.4282], ["Ge", 0.273, 0.7594, 0.435], ["Ge", 0.4943, 0.9627, 0.4366], ["Ge", 0.7568, 0.2617, 0.4373], ["Ge", 0.4842, 0.4906, 0.435], ["Ge", 0.7802, 0.7532, 0.4327], ["Ge", 0.3764, 0.1148, 0.3962], ["Ge", 0.3739, 0.6219, 0.3882], ["Ge", 0.866, 0.117, 0.3928], ["Ge", 0.8773, 0.6142, 0.3872], ["Si", 0.1261, 0.3712, 0.3833], ["Si", 0.1311, 0.8749, 0.3936], ["Si", 0.6279, 0.3785, 0.3932], ["Si", 0.6341, 0.868, 0.3904], ["Si", 0.2484, 0.999, 0.349], ["Si", 0.2487, 0.5008, 0.3449], ["Si", 0.7471, 0.9976, 0.347], ["Si", 0.7442, 0.4973, 0.3464], ["Ge", 0.9937, 0.2421, 0.3465], ["Ge", 0.0072, 0.7507, 0.3479], ["Ge", 0.5011, 0.2494, 0.3502], ["Ge", 0.5031, 0.7499, 0.3467], ["Ge", 0.1264, 0.1236, 0.3031], ["Ge", 0.3736, 0.3764, 0.3031], ["Ge", 0.1264, 0.6236, 0.3031], ["Ge", 0.3736, 0.8764, 0.3031], ["Ge", 0.6264, 0.1236, 0.3031], ["Ge", 0.8736, 0.3764, 0.3031], ["Ge", 0.6264, 0.6236, 0.3031], ["Ge", 0.8736, 0.8764, 0.3031], ["Ge", 0.0014, 0.9986, 0.2588], ["Ge", 0.2486, 0.2514, 0.2588], ["Ge", 0.0014, 0.4986, 0.2588], ["Ge", 0.2486, 0.7514, 0.2588], ["Ge", 0.5014, 0.9986, 0.2588], ["Ge", 0.7486, 0.2514, 0.2588], ["Ge", 0.5014, 0.4986, 0.2588], ["Ge", 0.7486, 0.7514, 0.2588], ["Ge", 0.3736, 0.1236, 0.2155], ["Ge", 0.3736, 0.6236, 0.2155], ["Ge", 0.8736, 0.1236, 0.2155], ["Ge", 0.8736, 0.6236, 0.2155], ["Si", 0.1264, 0.3764, 0.2155], ["Si", 0.1264, 0.8764, 0.2155], ["Si", 0.6264, 0.3764, 0.2155], ["Si", 0.6264, 0.8764, 0.2155], ["Si", 0.2486, 0.9986, 0.1732], ["Si", 0.2486, 0.4986, 0.1732], ["Si", 0.7486, 0.9986, 0.1732], ["Si", 0.7486, 0.4986, 0.1732], ["Ge", 0.0014, 0.2514, 0.1732], ["Ge", 0.0014, 0.7514, 0.1732], ["Ge", 0.5014, 0.2514, 0.1732], ["Ge", 0.5014, 0.7514, 0.1732], ["Ge", 0.1264, 0.1236, 0.1299], ["Ge", 0.3736, 0.3764, 0.1299], ["Ge", 0.1264, 0.6236, 0.1299], ["Ge", 0.3736, 0.8764, 0.1299], ["Ge", 0.6264, 0.1236, 0.1299], ["Ge", 0.8736, 0.3764, 0.1299], ["Ge", 0.6264, 0.6236, 0.1299], ["Ge", 0.8736, 0.8764, 0.1299], ["Ge", 0.9969, 0.0059, 0.0831], ["Ge", 0.246, 0.2552, 0.0845], ["Ge", 0.0006, 0.5036, 0.0856], ["Ge", 0.2447, 0.7523, 0.0857], ["Ge", 0.5051, 0.9955, 0.0853], ["Ge", 0.7552, 0.245, 0.0855], ["Ge", 0.4989, 0.5001, 0.0848], ["Ge", 0.7472, 0.7561, 0.0821], ["Ge", 0.3641, 0.1107, 0.0451], ["Ge", 0.3658, 0.6243, 0.0419], ["Ge", 0.858, 0.1125, 0.0354], ["Ge", 0.8702, 0.6214, 0.04], ["Si", 0.1272, 0.3896, 0.0406], ["Si", 0.121, 0.8743, 0.0411], ["Si", 0.627, 0.3702, 0.0448], ["Si", 0.6301, 0.8867, 0.035], ["Si", 0.2579, 0.9772, 0.9993], ["Si", 0.2302, 0.5261, 0.9958], ["Si", 0.6846, 0.9954, 0.9721], ["Si", 0.7595, 0.4758, 0.0018], ["Ge", 0.9798, 0.2822, 0.0014], ["Ge", 0.0134, 0.7309, 0.9947], ["Ge", 0.5111, 0.2221, 0.0063], ["Ge", 0.4715, 0.7752, 0.0012], ["O", 0.4927, 0.3134, 0.5492], ["O", 0.8414, 0.1015, 0.6516], ["O", 0.7525, 0.3728, 0.6429], ["Y", 0.1587, 0.0612, 0.7563], ["Y", 0.3805, 0.2459, 0.5969], ["O", 0.8126, 0.2375, 0.8955], ["O", 0.0361, 0.729, 0.8413], ["O", 0.8061, 0.1172, 0.7792], ["O", 0.4905, 0.7233, 0.9499], ["O", 0.7582, 0.6399, 0.7783], ["Y", 0.1227, 0.9421, 0.8544], ["Y", 0.5283, 0.5039, 0.5525], ["O", 0.0282, 0.5287, 0.4749], ["O", 0.3592, 0.3909, 0.4474], ["Y", 0.9566, 0.9423, 0.6755], ["Y", 0.862, 0.5388, 0.5195], ["Y", 0.4179, 0.8731, 0.9048], ["O", 0.6229, 0.7922, 0.644], ["Y", 0.122, 0.6901, 0.575], ["O", 0.3957, 0.0716, 0.5683], ["O", 0.3989, 0.0737, 0.8962], ["O", 0.4135, 0.2899, 0.7865], ["O", 0.1224, 0.3952, 0.7061], ["O", 0.6342, 0.056, 0.6913], ["Y", 0.4836, 0.1453, 0.7174], ["Y", 0.8198, 0.8304, 0.8986], ["Y", 0.2197, 0.4981, 0.4875], ["O", 0.3288, 0.949, 0.7206], ["O", 0.5434, 0.7781, 0.7573], ["O", 0.8814, 0.3573, 0.4553], ["Y", 0.5003, 0.4061, 0.8432], ["Y", 0.6858, 0.4629, 0.761], ["Y", 0.5881, 0.7813, 0.5108], ["O", 0.9361, 0.6741, 0.5582], ["Y", 0.71, 0.7316, 0.713], ["Y", 0.6126, 0.6934, 0.8282], ["O", 0.4347, 0.2508, 0.9594], ["Y", 0.2601, 0.1994, 0.9257], ["O", 0.6934, 0.2185, 0.4836], ["O", 0.227, 0.6871, 0.4796], ["O", 0.2353, 0.3413, 0.6291], ["Hf", 0.2477, 0.8577, 0.6778], ["O", 0.9408, 0.3686, 0.8148], ["O", 0.2711, 0.9954, 0.8103], ["Y", 0.9074, 0.9189, 0.5453], ["O", 0.3015, 0.483, 0.9555], ["O", 0.0435, 0.9245, 0.7887], ["Y", 0.1267, 0.2092, 0.6701], ["O", 0.2781, 0.816, 0.6135], ["O", 0.5018, 0.5813, 0.8753], ["O", 0.1912, 0.4538, 0.7913], ["O", 0.9505, 0.3724, 0.5501], ["O", 0.786, 0.6283, 0.8795], ["O", 0.7181, 0.8471, 0.5521], ["O", 0.0123, 0.1061, 0.7117], ["Y", 0.1297, 0.3403, 0.8469], ["O", 0.8673, 0.3755, 0.727], ["O", 0.1696, 0.2896, 0.475], ["O", 0.7113, 0.5515, 0.5606], ["Y", 0.5718, 0.4019, 0.6673], ["Y", 0.4045, 0.1367, 0.8293], ["O", 0.0419, 0.4967, 0.8776], ["Y", 0.7699, 0.4413, 0.9065], ["O", 0.9941, 0.3119, 0.6323], ["Y", 0.5681, 0.1374, 0.53], ["O", 0.4706, 0.2414, 0.6544], ["O", 0.5581, 0.9777, 0.4864], ["O", 0.0556, 0.2498, 0.9546], ["Y", 0.4287, 0.6209, 0.7419], ["O", 0.1314, 0.2425, 0.7815], ["Y", 0.4546, 0.7138, 0.6233], ["O", 0.1147, 0.1483, 0.8785], ["O", 0.8696, 0.8801, 0.6172], ["O", 0.1935, 0.5109, 0.5517], ["O", 0.131, 0.6236, 0.9784], ["O", 0.9988, 0.5749, 0.7647], ["O", 0.8606, 0.3888, 0.9794], ["O", 0.1599, 0.2209, 0.5647], ["Y", 0.7733, 0.2387, 0.8297], ["O", 0.4894, 0.0446, 0.7768], ["O", 0.6703, 0.1237, 0.5843], ["O", 0.4015, 0.8406, 0.4536], ["Y", 0.0217, 0.2089, 0.5136], ["Y", 0.1132, 0.6637, 0.9015], ["Hf", 0.4141, 0.885, 0.7823], ["Y", 0.2218, 0.9915, 0.582], ["O", 0.8175, 0.9846, 0.952], ["O", 0.2307, 0.8199, 0.893], ["O", 0.583, 0.2041, 0.8474], ["O", 0.2734, 0.1908, 0.7171], ["O", 0.1976, 0.0417, 0.9609], ["O", 0.6252, 0.295, 0.7252], ["Y", 0.4922, 0.5279, 0.9373], ["Y", 0.1043, 0.7377, 0.7723], ["O", 0.4503, 0.5145, 0.621], ["O", 0.4878, 0.6987, 0.5587], ["O", 0.0173, 0.0363, 0.4823], ["O", 0.71, 0.4219, 0.8309], ["O", 0.8797, 0.861, 0.456], ["Y", 0.8449, 0.9333, 0.7909], ["Y", 0.8307, 0.2316, 0.6004], ["O", 0.6371, 0.1357, 0.981], ["O", 0.6869, 0.5329, 0.9634], ["O", 0.0991, 0.8203, 0.7048], ["O", 0.5899, 0.3746, 0.9087], ["Y", 0.907, 0.576, 0.8287], ["Hf", 0.1013, 0.3841, 0.5874], ["Y", 0.5699, 0.1751, 0.9133], ["O", 0.0871, 0.5454, 0.6256], ["O", 0.8334, 0.883, 0.7244], ["Y", 0.9103, 0.468, 0.6669], ["O", 0.6011, 0.5617, 0.7087], ["O", 0.095, 0.8732, 0.5559], ["O", 0.5224, 0.5333, 0.7917], ["Hf", 0.2799, 0.3418, 0.7533], ["O", 0.1659, 0.0107, 0.6477], ["O", 0.9369, 0.9678, 0.8744], ["Y", 0.9486, 0.1171, 0.9188], ["Y", 0.2544, 0.5048, 0.6635], ["Y", 0.688, 0.9881, 0.6318], ["O", 0.6014, 0.9573, 0.9325], ["O", 0.4963, 0.5499, 0.4852], ["Y", 0.7855, 0.1747, 0.7135], ["O", 0.973, 0.754, 0.9418], ["O", 0.8261, 0.6399, 0.665], ["O", 0.332, 0.691, 0.6805], ["O", 0.3642, 0.8883, 0.9826], ["O", 0.7351, 0.6765, 0.4779], ["Hf", 0.0204, 0.4, 0.7603], ["O", 0.294, 0.7429, 0.7717], ["O", 0.369, 0.4489, 0.7137], ["Y", 0.7754, 0.7093, 0.6035], ["O", 0.471, 0.8403, 0.8397], ["O", 0.3205, 0.3061, 0.8688], ["O", 0.9215, 0.1049, 0.5575], ["O", 0.7403, 0.8451, 0.8385]]}, "definitions": "The barrier for holes is the channel's valence edge less the insulator's, and that for electrons is the insulator's conduction edge less the channel's. By our own rule, the glass's valence edge passes over one filled level for every 20 anions, which in oxides usually puts it 0.2 to 0.7 eV under the highest, and with nitrogen can put it further. Its conduction edge passes over up to as many empty levels that are spread over fewer than ten atoms.", "run_times": ["r²SCAN and HSE06 on the channel's crystal in our DFT code (8 atoms): 227 s on 16 vCPUs (AMD EPYC).", "melt, quench and vibrations of the glass with PET-MAD, 6 runs (102 atoms): 1,525 to 1,653 s each on 4 vCPUs (AMD EPYC).", "r²SCAN relaxation of the glass in our DFT code, 6 runs (102 atoms): 103 to 610 s each on 16 vCPUs (AMD EPYC, Intel Xeon).", "levels of the glass in our DFT code, once with HSE06 and twice with dielectric-dependent PBE0, 6 runs (102 atoms): 237 to 523 s each on 16 vCPUs (AMD EPYC).", "melt and quench of the insulator on the channel with PET-MAD, 10 runs (224 atoms): 511 to 1,860 s each on 16 vCPUs (AMD EPYC, Intel Xeon).", "r²SCAN relaxation of the stack in our DFT code, 10 runs (224 atoms): 232 to 543 s each on 16 vCPUs (AMD EPYC, Intel Xeon)."]}